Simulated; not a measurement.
{"formula": "ScInS3", "space_group": "Cmc2_1", "property": "point defect", "of": {"defect": "Sn on In's site"}, "method": {"name": "r²SCAN+rVV10 supercell at one k-point, searched from several starting structures in PBEsol, corrected for its size, and set against HSE06's band edges", "program": "VASP 6.6.1, with our DFT code for the band edges and the permittivity, and pydefect 0.10.1 for the correction"}, "notes": ["Charges from +1 to −1 were calculated, in a supercell of 50 atoms whose images lie 10.0 Å apart. There, at one mean-value k-point, away from Γ, VASP relaxed eleven defect structures with PBEsol, and then, with r²SCAN+rVV10, the best at each charge that the defect held. A relaxation stops, often at its first step in the second functional, once it is predicted to gain under 4 meV more in the first or 8 meV in the second, and that gain is counted. One that runs out of steps may have up to 50 meV left. The size correction (after Kumagai and Oba) uses a static permittivity of 7.9 to 15.0 by axis.", "The remaining notes are on the crystal's structure and ground state.", "The gap in r²SCAN+rVV10 is typically 20 to 30% too narrow, by our tests."], "caution": "Some of these results are doubtful; see the notes after them.", "structure": {"cell": {"a": 3.87, "b": 19.009, "c": 6.332}, "sites": [["Sc", "4a", 0, 0.1698, 0], ["In", "4a", 0, 0.3897, 0.0615], ["S", "4a", 0, 0.0602, 0.7466], ["S", "4a", 0, 0.2738, 0.2669], ["S", "4a", 0, 0.3924, 0.682]], "relaxed_in": "r²SCAN+rVV10", "starting_structure": "a calculated one from the Alexandria database"}, "values": {"host_band_gap_eV": 2.67, "stable_charges": [1, -1], "transition_levels": [{"charges": "+1/-1", "above_valence_band_eV": 1.65, "below_conduction_band_eV": 1.02}], "formation_energy_with_fermi_level_at_valence_band_top_eV": {"+1": -1.05, "0": 0.74, "-1": 2.26}, "formation_energy_with_fermi_level_in_mid_gap_eV": 0.29, "growth_for_these_energies": {"favours_the_defect": "most", "chemical_potentials_from_elements_at_0_K_eV": {"Sn": -0.52, "In": -1.14}, "in_equilibrium_with": ["the phases into which the crystal would decompose, in its place", "solid In₂S₃ from the Materials Project", "solid Sn₂S₃ from the Materials Project"]}, "capture_of_a_carrier": {"charge_before": -1, "captures": "hole", "zero_phonon_line_eV": 1.51, "relaxation_energy_eV": 0.72, "mean_phonon_energy_meV": 24, "huang_rhys_factor": 29.8, "classical_barrier_to_nonradiative_capture_eV": 0.22, "emission_peak_if_radiative_eV": 0.8, "emission_width_at_300_K_eV": 0.47}}, "ground_state": {"method": "r²SCAN+rVV10", "program": "our DFT code", "energy_above_hull_meV_per_atom": 52, "magnetic_order": "none"}, "notes_on_the_results": {"notes": ["Aligned by the mean electrostatic potential, HSE06's valence-band top lies 0.35 eV below r²SCAN+rVV10's, and its conduction-band bottom 0.33 eV above r²SCAN+rVV10's, whose gap is 2.00 eV with the supercell's settings. Unless it is said below, a deep level stays put while those edges move, so its depth changes by that edge's shift.", "The level (+1/−1) takes more than one electron at once (negative U), and there the charge 0 lies 0.14 eV higher.", "At a charge of +1, it has 4 S at 2.37 to 2.47 Å, where In had 4 S at 2.40 to 2.56 Å. At a charge of −1, it has 4 S at 2.54 to 2.93 Å and 1 Sc at 3.10 Å, where In had 4 S at 2.40 to 2.56 Å, and lies 0.9 Å off the site, and one S atom has moved 0.8 Å away from the defect's site.", "These energies put the crystal 52 meV per atom above its competing phases of other formulas, so it is taken as level with them, which narrows the chemical potentials' range or fixes them.", "At a charge of −1 the defect can capture a hole from the valence-band top, which frees 1.51 eV. The atoms then move, by 7.2 amu^½ Å in mass-weighted distance, and give 0.72 eV to phonons, so the emission peaks at 0.80 eV. Of that relaxation, 0.13 eV is the correction for the cell's size, mostly for the ions' polarisation beyond it. The motion and its forces are only those within the cell. By the forces that set off that motion, the phonons' mean energy is 24 meV, and so the Huang–Rhys factor is 30. That makes the band 0.31 eV wide at half its height in the cold, and 0.47 eV at 300 K. The two states' parabolas cross 0.22 eV up, which is the classical barrier to capture without light. Any error in HSE06's gap passes into these energies. This capture is at the level (0/−1), 1.51 eV above the valence-band top and 1.16 eV below the conduction-band bottom. That isn't among the levels above, since the state at a charge of 0 misses being stable by 0.14 eV where it comes nearest. In that state, with one unpaired electron and 64% of the atoms' spin on one Sn and two S, it has 4 S at 2.49 to 2.64 Å, where In had 4 S at 2.40 to 2.56 Å, and lies 0.5 Å off the site. Stiff modes rule the phonons' mean energy, so the Huang–Rhys factor is a lower bound. In our tests in GaN, this method's emission peaks were 0.15 to 0.9 eV too low.", "With the Fermi level less than 1.05 eV above the valence-band top, or less than 0.42 eV below the conduction-band bottom, its energy is below zero, so it would form until it had pushed the Fermi level back. No growth is in equilibrium with so unstable a crystal. Its own atoms' chemical potentials are on average 0.05 eV higher than those that are used, and one element's may be many times that, which would shift the formation energies, but not the levels.", "Only the nearest neighbours are listed, so longer bonds may be left out. HSE06 often makes so wide a gap too narrow, by a few tenths of an eV or, in the widest, by over 2 eV, so levels may lie further from one edge or both than is given, and one just inside the true gap may be missed. The edges' error also passes into the formation energies of charged states, and of those with a shallow or localised carrier."], "on_the_method": {"known_error": "Twenty donors' levels were 0.15 eV from measured ones on average, but the seven deeper than 0.1 eV were 0.4 off and the worst 1.4; formation energies were 0.5 eV off for Schottky and Frenkel pairs, nearly all in halides, and a like calculation of neutral oxygen vacancies was 0.8 eV off."}}, "run_times": {"this_property": ["Our DFT code, r²SCAN single point, 2 runs (10 atoms): 6 s (36 k-points) and 12 s (200 k-points) on 4 vCPUs (AMD EPYC).", "Our DFT code, r²SCAN single point with band energies, 2 runs (10 atoms, 36 k-points): 6 s (bands at 14 k-points) and 23 s (bands at 62 k-points) on 4 vCPUs (AMD EPYC).", "Our DFT code, HSE06 single point with band energies (10 atoms, 36 k-points, bands at 1 k-point): 43 s on 16 vCPUs (AMD EPYC).", "Our DFT code, r²SCAN single point with band energies (10 atoms, 135 k-points, bands at 4 k-points): 14 s on 4 vCPUs (AMD EPYC).", "Our DFT code, r²SCAN DFPT Γ-point phonons, permittivity and Born charges with their ground state (10 atoms, 60 k-points, further k-points of its own for the field's response): 54 s on 16 vCPUs (AMD EPYC).", "pydefect, finite-size charge corrections, 11 runs: 2 to 3 s each on 4 vCPUs, summing to 30 s.", "Its runs, timed or not, include those on the perfect crystal, and any on an element, but not those behind its hull of competing phases."]}}